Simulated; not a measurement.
{"formula": "CaZn2N2", "space_group": "P-3m1", "property": "formation and cohesive energy", "units": {"formation energy": "eV per atom", "cohesive energy": "eV per atom"}, "notes": ["These energies are for 0 K, without zero-point motion, and without spin–orbit coupling unless their method names it.", "The starting structure is a calculated one from the Materials Project, with 5 atoms in the primitive cell.", "A method without structure_from relaxed the crystal itself. Its time sums all of its runs on this crystal, with any search of magnetic orders. A method with structure_from starts from that ground state, whose runs its time leaves out, and so does one with relaxed_again_from, which then relaxes the crystal by its own method. Runs on elements and free atoms, which many crystals share, are mostly left out too. Machines differ, so like runs' times can differ severalfold. K-points are counted before symmetry."], "calculated": {"the local density approximation": [{"method": "LDA", "program": "our DFT code", "notes": ["Its PAW files were made for PBE, and in tests two programs' LDA formation energies typically differed by 0.01 eV per atom, and by 0.02 in oxides."], "values": {"formation energy": -0.666}, "vCPU_hours": 0.023, "longest_run": "Our DFT code, LDA relaxation (5 atoms, 375 k-points, 6 steps): 4 s on 4 vCPUs (AMD EPYC)"}], "GGAs": [{"method": "AM05", "program": "VASP 6.6.1", "notes": ["H₂ and N₂ may have been run in smaller boxes in this functional, which moves their energies by about 4 and 3 meV per atom."], "values": {"formation energy": -0.402}}, {"method": "BLYP", "program": "our DFT code", "values": {"formation energy": -0.36}, "vCPU_hours": 0.02, "longest_run": "Our DFT code, BLYP single point with band energies (5 atoms, 375 k-points, bands at 237 k-points): 5 s on 4 vCPUs (AMD EPYC)"}, {"method": "PBE", "program": "VASP 6.6.1", "values": {"formation energy": -0.368}}, {"method": "PBE", "program": "our DFT code", "values": {"formation energy": -0.362}, "vCPU_hours": 0.019, "longest_run": "Our DFT code, PBE relaxation (5 atoms, 375 k-points, 6 steps): 4 s on 4 vCPUs (AMD EPYC)"}, {"method": "PBEsol", "program": "our DFT code", "values": {"formation energy": -0.486}, "vCPU_hours": 0.022, "longest_run": "Our DFT code, PBEsol relaxation (5 atoms, 375 k-points, 6 steps): 4 s on 4 vCPUs (AMD EPYC)"}, {"method": "PBEsol", "program": "VASP 6.6.1", "values": {"formation energy": -0.497}}, {"method": "revPBE", "program": "our DFT code", "values": {"formation energy": -0.245}, "vCPU_hours": 0.018, "longest_run": "Our DFT code, revPBE relaxation (5 atoms, 375 k-points, 6 steps): 4 s on 4 vCPUs (AMD EPYC)"}, {"method": "RPBE", "program": "our DFT code", "values": {"formation energy": -0.226}, "vCPU_hours": 0.019, "longest_run": "Our DFT code, RPBE relaxation (5 atoms, 375 k-points, 8 steps): 4 s on 4 vCPUs (AMD EPYC)"}], "GGAs with dispersion forces": [{"method": "BEEF-vdW", "program": "VASP 6.6.1", "values": {"formation energy": -0.347}}, {"method": "optB86b-vdW", "program": "VASP 6.6.1", "values": {"formation energy": -0.546}}, {"method": "optB88-vdW", "program": "VASP 6.6.1", "values": {"formation energy": -0.567}}, {"method": "PBE+D3", "program": "our DFT code", "values": {"formation energy": -0.471}, "vCPU_hours": 0.023, "longest_run": "Our DFT code, PBE+D3 relaxation (5 atoms, 375 k-points, 6 steps): 4 s on 4 vCPUs (AMD EPYC)"}, {"method": "rev-vdW-DF2", "program": "VASP 6.6.1", "values": {"formation energy": -0.523}}, {"method": "revPBE+D3", "program": "our DFT code", "values": {"formation energy": -0.454}, "vCPU_hours": 0.024, "longest_run": "Our DFT code, revPBE+D3 relaxation (5 atoms, 375 k-points, 7 steps): 4 s on 4 vCPUs (AMD EPYC)"}, {"method": "rVV10", "program": "VASP 6.6.1", "values": {"formation energy": -0.469}}, {"method": "vdW-DF-cx", "program": "VASP 6.6.1", "values": {"formation energy": -0.537}}, {"method": "vdW-DF2", "program": "VASP 6.6.1", "values": {"formation energy": -0.437}}, {"method": "vdW-DF3-opt2", "program": "VASP 6.6.1", "values": {"formation energy": -0.55}}], "meta-GGAs": [{"method": "LAK", "program": "VASP 6.6.1", "values": {"formation energy": -0.502}}, {"method": "MS2", "program": "VASP 6.6.1", "values": {"formation energy": -0.386}}, {"method": "OFR2", "program": "VASP 6.6.1", "notes": ["In our tests this functional took one or more elements, which it isn't run on, to energies that seem too low by over 0.1 eV per atom. A compound could do the same."], "values": {"formation energy": -0.529}}, {"method": "revTPSS", "program": "VASP 6.6.1", "notes": ["In our tests this functional took one or more elements, which it isn't run on, to energies that seem too low by over 0.1 eV per atom. A compound could do the same."], "values": {"formation energy": -0.397}}, {"method": "r²SCAN", "program": "our DFT code", "values": {"formation energy": -0.546, "cohesive energy": 3.47}, "vCPU_hours": 0.034, "longest_run": "Our DFT code, r²SCAN single point with band energies (5 atoms, 196 k-points, bands at 131 k-points): 8 s on 4 vCPUs (AMD EPYC)"}, {"method": "r²SCAN", "program": "VASP 6.6.1", "values": {"formation energy": -0.546, "cohesive energy": 3.46}}, {"method": "r²SCAN", "program": "ABINIT 10.8.3", "notes": ["With this program's PAW files, the formation energies of some oxides, nitrides and fluorides lay 0.04 to 0.07 eV per atom from another program's in tests."], "values": {"formation energy": -0.534}}, {"method": "r²SCAN+D3", "program": "our DFT code", "values": {"formation energy": -0.599}, "vCPU_hours": 0.021, "longest_run": "Our DFT code, r²SCAN+D3 relaxation (5 atoms, 196 k-points, 6 steps): 4 s on 4 vCPUs (AMD EPYC)"}, {"method": "r²SCAN+D4", "program": "our DFT code", "values": {"formation energy": -0.59}, "vCPU_hours": 0.02, "longest_run": "Our DFT code, r²SCAN+D4 relaxation (5 atoms, 196 k-points, 6 steps): 4 s on 4 vCPUs (AMD EPYC)"}, {"method": "r²SCAN+rVV10", "program": "our DFT code", "values": {"formation energy": -0.598, "cohesive energy": 3.63}, "vCPU_hours": 0.02, "longest_run": "Our DFT code, r²SCAN+rVV10 relaxation (5 atoms, 196 k-points, 6 steps): 4 s on 4 vCPUs (AMD EPYC)"}, {"method": "r²SCAN-L", "program": "VASP 6.6.1", "notes": ["In our tests this functional took one or more elements, which it isn't run on, to energies that seem too low by over 0.1 eV per atom. A compound could do the same."], "values": {"formation energy": -0.502}}, {"method": "SCAN", "program": "VASP 6.6.1", "values": {"formation energy": -0.532}}], "hybrid functionals": [{"method": "B3LYP", "program": "our DFT code", "values": {"formation energy": -0.43}, "vCPU_hours": 0.15, "longest_run": "Our DFT code, B3LYP single point (5 atoms, 288 k-points): 15 s on 16 vCPUs (Intel Xeon)"}, {"method": "HSE06", "program": "our DFT code", "values": {"formation energy": -0.4}, "vCPU_hours": 0.11, "longest_run": "Our DFT code, HSE06 relaxation (5 atoms, 144 k-points, 6 steps): 11 s on 16 vCPUs (AMD EPYC)"}, {"method": "HSE06", "program": "VASP 6.6.1", "values": {"formation energy": -0.402}}, {"method": "HSE06+D3", "program": "our DFT code", "values": {"formation energy": -0.533}, "vCPU_hours": 0.15, "longest_run": "Our DFT code, HSE06+D3 relaxation (5 atoms, 144 k-points, 6 steps): 17 s on 16 vCPUs (Intel Xeon)"}, {"method": "HSEsol", "program": "our DFT code", "values": {"formation energy": -0.502}, "vCPU_hours": 0.23, "longest_run": "Our DFT code, HSEsol relaxation (5 atoms, 144 k-points, 5 steps): 28 s on 16 vCPUs (AMD EPYC)"}, {"method": "PBE0", "program": "our DFT code", "values": {"formation energy": -0.414}, "vCPU_hours": 0.12, "longest_run": "Our DFT code, PBE0 relaxation (5 atoms, 144 k-points, 5 steps): 11 s on 16 vCPUs (AMD EPYC)"}, {"method": "r²SCAN0", "program": "our DFT code", "values": {"formation energy": -0.547}, "vCPU_hours": 0.15, "longest_run": "Our DFT code, r²SCAN0 relaxation (5 atoms, 144 k-points, 5 steps): 16 s on 16 vCPUs (Intel Xeon)"}, {"method": "r²SCANh", "program": "our DFT code", "values": {"formation energy": -0.546}, "vCPU_hours": 0.11, "longest_run": "Our DFT code, r²SCANh relaxation (5 atoms, 144 k-points, 4 steps): 9 s on 16 vCPUs (AMD EPYC)"}]}}